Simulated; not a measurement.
{"material": "amorphous Al₈₇Si₁₃ oxide", "nominal_atomic_percent": {"Al": 33.92, "O": 61.01, "Si": 5.07}, "how_its_cells_were_made": "The learned potential PET-MAD-S 1.6 cooled 6 melts of about 100 atoms (starting temperature 3000 to 3500 K) at 66 to 77 K/ps, with its pressure corrected to DFT's, to 45% of their starting temperature, and then to 300 K in a few ps. VASP, in r²SCAN+rVV10 without spin, then relaxed each glass's atoms and volume at 0 K. Springs kept the hot anions from pairing. So fast a quench leaves more disorder than a real glass has, and the composition may really crystallise or unmix.", "cell": "Number 5 of 6. One cell's values scatter about the glass's.", "atoms_in_the_cell": {"Al": 34, "O": 61, "Si": 5}, "structure": {"method": "A learned potential's quench, last relaxed in r²SCAN+rVV10 by our DFT code.", "cubic_cell_side_angstrom": 10.352, "positions_angstrom": {"Al": [[1.21, 4.69, 5.45], [0.63, 1.68, 4.84], [8.9, 2.15, 9.96], [8.65, 8.14, 2.25], [4.26, 7.6, 7.5], [2.78, 1.29, 2.48], [9.53, 3.97, 3.24], [5.66, 7.39, 1.96], [5.43, 2.68, 8.36], [6.2, 2.44, 5.44], [8.2, 8.12, 7.45], [0.05, 7.46, 9.89], [7.81, 6.77, 9.75], [9.78, 0.88, 2.54], [0.05, 4.79, 8.25], [4.71, 10.34, 6.5], [0.89, 7.7, 4.34], [3.21, 5.86, 2.95], [0.19, 0.59, 8.0], [7.95, 3.92, 8.01], [7.13, 0.18, 1.02], [5.54, 10.27, 3.65], [8.22, 0.18, 5.36], [3.49, 8.59, 2.98], [5.89, 8.83, 9.73], [3.04, 7.58, 10.25], [5.39, 5.01, 6.19], [6.52, 7.85, 4.78], [8.95, 5.92, 5.49], [6.63, 5.18, 3.42], [2.08, 2.43, 7.26], [3.79, 4.74, 8.76], [6.34, 4.78, 0.23], [7.4, 0.78, 8.04]], "O": [[3.87, 7.76, 1.47], [2.62, 7.7, 6.99], [8.65, 9.96, 1.86], [9.59, 0.59, 4.39], [7.23, 2.47, 8.78], [5.27, 8.61, 6.4], [5.12, 3.92, 9.67], [3.65, 3.12, 7.93], [8.13, 9.78, 6.99], [8.93, 7.46, 0.61], [0.53, 1.58, 6.6], [2.08, 5.54, 1.72], [1.29, 9.14, 5.22], [9.31, 7.23, 8.49], [10.11, 4.45, 1.69], [7.63, 1.66, 6.13], [1.72, 3.53, 0.07], [5.53, 1.06, 7.63], [7.22, 7.18, 2.97], [5.13, 8.4, 3.63], [9.07, 0.79, 8.86], [0.25, 3.5, 4.55], [9.53, 3.43, 8.91], [7.63, 1.94, 0.82], [2.51, 7.35, 3.69], [6.08, 6.03, 5.01], [0.69, 9.33, 7.76], [0.36, 6.22, 5.27], [8.41, 5.08, 4.03], [7.09, 9.58, 4.42], [10.33, 1.62, 0.71], [6.91, 4.14, 1.77], [3.59, 2.74, 3.02], [6.58, 3.21, 3.86], [1.14, 1.28, 3.12], [6.28, 1.06, 2.46], [9.05, 4.93, 6.98], [3.07, 5.98, 9.61], [3.0, 0.0, 6.85], [4.7, 3.59, 5.38], [6.19, 8.97, 1.15], [7.58, 5.07, 9.33], [2.71, 4.81, 4.43], [2.65, 1.16, 0.78], [8.76, 2.41, 2.88], [6.27, 6.52, 0.47], [2.41, 2.41, 5.41], [4.57, 5.83, 7.46], [6.74, 10.35, 9.59], [1.46, 8.25, 0.02], [6.9, 7.84, 8.64], [6.41, 3.8, 6.97], [4.29, 8.37, 9.15], [5.18, 0.95, 5.07], [1.38, 4.25, 7.18], [8.04, 7.39, 5.85], [4.97, 5.74, 2.72], [10.0, 7.92, 3.23], [3.72, 10.3, 3.05], [0.44, 5.66, 9.81], [1.48, 1.57, 8.82]], "Si": [[1.47, 1.93, 0.06], [1.03, 4.82, 0.79], [3.4, 3.29, 4.48], [7.15, 2.55, 2.38], [1.91, 9.12, 6.71]]}}, "density": {"method": "The volume that VASP's r²SCAN+rVV10 gave after the learned potential's quench.", "known_error": "It was 4% from the measured density (root mean square) in 45 oxide glasses and dense films.", "g_per_cm3": 3.04}, "thermal_conductivity": {"method": "Calculated by the harmonic theory of Allen and Feldman, in r²SCAN+rVV10 without spin, by our plane-wave PAW DFT code. That relaxed the cell's atoms again at its volume, to 0.003 eV/Å, and found its force constants by perturbation theory, at 500 eV and Γ. They were interpolated to 4×4×4 wavevectors, with the long-ranged forces of the Born charges. A mode's diffusivity sums its couplings to the others by the heat flux, and we gave that sum's delta function a Gaussian's standard deviation of 1.5 meV, which is four spacings of the lower half of the modes. The modes have Bose–Einstein statistics, and the structure is frozen at every temperature. Anharmonicity, the long free paths of sound waves, any electrons' heat and a film's interfaces are left out.", "known_error": "It usually reads low, and it failed its check on films. For about 55 bulk oxide glasses at room temperature, it gave a median 0.8 of the measured value, and 0.65 to 1.1 for eight in ten. About a quarter of those were measured as diffusivities, which we multiplied by our own heat capacities. For 19 oxide and nitride films the median was 0.8 too, but that range was 0.5 to 1.6, and it predicted the changes between one laboratory's films no better than assuming none. In–Zn and In–Ga–Zn oxides read 0.45 to 0.75, and no oxide of Hf or Zr could be checked. Other temperatures are nearly unchecked, and the cold values can be much lower still, as Si₃N₄'s was at 100 K.", "at_300_k_w_per_m_k": 1.41, "along_x_y_and_z_at_300_k_w_per_m_k": [1.28, 1.39, 1.56], "by_temperature_w_per_m_k": {"100 K": 0.536, "150 K": 0.852, "200 K": 1.1, "250 K": 1.28, "300 K": 1.41, "400 K": 1.58, "500 K": 1.68, "600 K": 1.74}}, "dielectric_response": {"method": "Perturbation theory in r²SCAN+rVV10 by our DFT code, on a shifted 2×2×2 mesh, with the ions' part from the harmonic modes at Γ. One soft mode can dominate that part in a cell.", "known_error": "These weren't themselves checked against measurements. In 356 oxide cells both constants were a median 2% above those of a method in VASP, whose static constant erred by about 25% against measured oxides. That one was 1.6 to 1.8 times too high for five of nine films with much La or Zr, and only 0.4 to 0.6 of the four highest measured constants, those of Nb₂O₅, SrTa₂O₆, LaLuO₃ and a bismuth borate.", "electronic_dielectric_constant": 2.72, "static_dielectric_constant": 8.21, "mean_born_charges_e": {"Al": 2.76, "O": -1.8, "Si": 3.2}}, "run_times": ["r²SCAN+rVV10 relaxation, perturbation theory with a field and Allen–Feldman sums in our DFT code (100 atoms): 370 s on 16 vCPUs (AMD EPYC)."]}